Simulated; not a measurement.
{"formula": "ZrMn2", "space_group": "P6_3/mmc", "property": "electron–phonon coupling and superconductivity", "method": {"name": "An attempt at harmonic phonons and their coupling to the electrons by linear response in r²SCAN, without spin–orbit coupling", "program": "dft", "known_error": "In our tests, several metals that have been made had an imaginary phonon in PBEsol, and of the 48 that didn't, three had one in r²SCAN."}, "notes": ["The run wasn't on the structure given, but on the one to which it relaxes again in r²SCAN without moments.", "The remaining notes are on the crystal's structure and ground state.", "A non-collinear magnetic order, of which none was calculated, may be lower.", "r²SCAN can give a metal moments that are too large, or that the real one lacks, and can choose the wrong order.", "r²SCAN's large moments on Mn made several metals' volumes over 5% too large in our tests."], "caution": "The crystal's structure or ground state is in some doubt; see the notes after the results.", "values": {"electron_phonon_coupling_lambda": null, "superconducting_temperature_K": null}, "structure": {"cell": {"a": 5.241, "c": 8.384}, "sites": [["Zr", "4f", "1/3", "2/3", 0.069], ["Mn", "2a", 0, 0, 0], ["Mn", "6h", 0.8294, 0.6588, 0.25]], "relaxed_in": "r²SCAN", "starting_structure": "a calculated one from the Materials Project"}, "ground_state": {"method": "r²SCAN", "program": "dft", "energy_above_hull_meV_per_atom": 0, "magnetic_order": "antiferromagnetic"}, "notes_on_the_results": {"notes": ["No value is given. The ground state has moments, which a run in PBEsol didn't keep, and this calculation is of the crystal without them.", "In r²SCAN it has an imaginary harmonic phonon, of 7.7i meV at q = (0.33, 0.33, 0) in the reciprocal axes of the cell that is given. The crystal may distort, or be held by its atoms' own motion, or the functional may be wrong. Over the two modes of that frequency, Mn has 100% of the atoms' mean square displacement. That displacement is 100% in the plane of a and b. Of the mean square motion between Mn and its nearest neighbours (Mn), 43% is along the bonds and the rest across them. The run stops at the first phonon past about 2.5i meV, so any that it hadn't reached may be more strongly imaginary.", "The remaining notes are on the crystal's structure and ground state.", "In its magnetic order, a distortion strains the crystal by up to 1.3% and shifts atoms by up to 0.08 Å, which is averaged out in the structure that is given."]}, "run_times": {"this_property": ["r²SCAN single point, 2 runs (12 atoms): 9 s (75 k-points) and 20 s (600 k-points) on 4 vCPUs (AMD EPYC).", "r²SCAN relaxation, 2 runs (12 atoms): 9 s (320 k-points, 4 steps) and 12 s (245 k-points, 6 steps) on 16 vCPUs (AMD EPYC).", "r²SCAN DFPT electron–phonon coupling with its ground state, Boltzmann resistivity and Eliashberg equations, stopped early after an imaginary phonon (12 atoms, 144 k-points, 18-point q-mesh): 20 min on 60 vCPUs (AMD EPYC).", "Together these used 20 vCPU-hours."]}}